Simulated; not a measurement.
{"formula": "Ta4MnFe3", "space_group": "P4/mmm", "property": "magnetic moments under pressure", "method": {"name": "r²SCAN, from cells of slightly less and more volume with the shape and atoms relaxed, at 0 K", "program": "dft", "known_error": "In our tests of r²SCAN on three strongly magnetic metals, the net moment's fall with pressure was within 12% of the measured one in two of them, but three times too small in YFe₂, and in 29 crystals whose d ln m/d ln V was 1 or more, another meta-GGA found no magnetic order in half, and typically differed by a factor of two in the rest."}, "notes": ["The values leave out spin–orbit coupling.", "The remaining notes are on the crystal's structure and ground state.", "r²SCAN puts the magnetic metals Cr, Fe and Co too low in energy beside many of their compounds, so one that has been made can seem unstable, most of all where that element is among its competing phases.", "r²SCAN can give a metal moments that are too large, or that the real one lacks, and can choose the wrong order."], "structure": {"cell": {"a": 3.054, "c": 12.262}, "sites": [["Ta", "2g", 0, 0, 0.1238], ["Ta", "2g", 0, 0, 0.3743], ["Mn", "1c", 0.5, 0.5, 0], ["Fe", "1d", 0.5, 0.5, 0.5], ["Fe", "2h", 0.5, 0.5, 0.2479]], "relaxed_in": "r²SCAN", "starting_structure": "a calculated one from the Alexandria database"}, "values": {"log_moment_slope_with_log_volume": 2.45, "hydrostatic_bulk_modulus_GPa": 222}, "ground_state": {"method": "r²SCAN", "program": "dft", "energy_above_hull_meV_per_atom": 35, "magnetic_order": "ferromagnetic"}, "notes_on_the_results": {"notes": ["With 2% less and more volume (steps of 0.02 in ln V), and the shape and atoms relaxed, in the same magnetic order, the pressure changes by +4.65 and −4.25 GPa, which is a bulk modulus of 222 GPa. Each 1% of volume changes a by 0.33% and c by 0.34%.", "The integral of the spin density's size, which is 0.84 μB per atom, changes by −4.76% when squeezed and by +5.04% when stretched, so d ln m/d ln V is 2.45. The net moment changes by −0.031 and +0.035 μB per formula unit."]}, "run_times": {"this_property": ["r²SCAN relaxation in a fixed cell, 5 runs (8 atoms, 768 k-points, spin-polarised): from 20 s (3 steps) to 45 s (4 steps) on 16 vCPUs (Intel Xeon), summing to 2.5 min."]}}